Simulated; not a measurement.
{"series": "Core levels of the products of the adsorption of fluorinating gases on α-cristobalite SiO₂(101) with 2.4 OSiMe₃ and 2.4 OH per nm²", "what_changes": "the gas", "about": "These values are gathered from the members' own records, and the series may have further members that aren't given here. A pair of members is compared in the methods that have both. The methods disagree on it if two put it in opposite orders, each by more than any stated margin, and it's otherwise too close to tell if one is within that margin. Signs are counted likewise. A percentage is null where the mean size is within the margin. Agreement between methods doesn't show that they're right.", "quantities": [{"quantity": "F 1s binding energy from the clean face's vacuum level, in eV", "methods_and_checks": ["Plane-wave PAW DFT in VASP 6.6.1, as the difference of total energies with and without a core hole, corrected on a surface for the hole's periodic images. Each functional takes the same structure, which r²SCAN+rVV10 in our DFT code relaxed, mostly from a learned potential's proposal. Each element's binding energies are tied to one measured line, so the functionals' agreement on their size shows little, and it's their changes between members that test them. The runs have a frozen core, and on our test molecules r²SCAN's 2p shifts of Al, Si, P and S were on average 6 to 7% larger than all-electron PySCF's, by up to 0.6 eV, and some metals' were off by as large a share or more. A small shift whose initial- and final-state parts nearly cancel can be off by a larger one. A member with unlike atoms of an element gives the sort that its note names. Unless the quantity names an element, that atom can be of another element from one member to the next, as the one that binds comes first. Outside metals each face has its own zero, its vacuum level, so a change of binding energy between faces includes that of their potentials, and spectra wouldn't show it as it stands. Members can differ in their site and coverage, and their own records have the known errors."], "members": [{"member": "F2", "note": "1s of F, bonded to Si of the surface; its sort is unchecked against measurements", "r²SCAN": 691.26, "HSE06": 691.18, "PBEsol": 691.19}, {"member": "NF3", "note": "1s of F, bonded to Si of the surface; its sort is unchecked against measurements", "r²SCAN": 691.01, "HSE06": 690.92, "PBEsol": 690.93}, {"member": "SF4", "note": "1s of F, bonded to Si of the surface; its sort is unchecked against measurements", "r²SCAN": 691.1, "HSE06": 691.01, "PBEsol": 691.01}, {"member": "ClF3", "note": "1s of F, bonded to Si of the surface; its sort is unchecked against measurements", "r²SCAN": 690.99, "HSE06": 690.89, "PBEsol": 690.9}, {"member": "XeF2", "note": "1s of F, bonded to Si of the surface; its sort is unchecked against measurements", "r²SCAN": 691.24, "HSE06": 691.16, "PBEsol": 691.16}], "agreement": {"margin": 0.1, "all methods": {"on_each_member's_sign": {"agree": 5, "disagree": 0}, "on_each_pair's_order": {"agree": 7, "disagree": 0, "too_close_to_tell": 3}}, "HSE06 against r²SCAN": {"on_each_member's_sign": {"agree": 5, "disagree": 0}, "on_each_pair's_order": {"agree": 7, "disagree": 0, "too_close_to_tell": 3}, "mean_difference": -0.088, "mean_absolute_difference_as_percent_of_the_mean_size": 0.0, "mean_absolute_difference_in_changes_between_members_as_percent_of_their_mean_size": 6.5}, "PBEsol against r²SCAN": {"on_each_member's_sign": {"agree": 5, "disagree": 0}, "on_each_pair's_order": {"agree": 7, "disagree": 0, "too_close_to_tell": 3}, "mean_difference": -0.082, "mean_absolute_difference_as_percent_of_the_mean_size": 0.0, "mean_absolute_difference_in_changes_between_members_as_percent_of_their_mean_size": 6.5}}}, {"quantity": "shift of the named atom's line from the free molecule's, in eV", "methods_and_checks": ["Plane-wave PAW DFT in VASP 6.6.1, as the difference of total energies with and without a core hole, corrected on a surface for the hole's periodic images. Each functional takes the same structure, which r²SCAN+rVV10 in our DFT code relaxed, mostly from a learned potential's proposal. Each element's binding energies are tied to one measured line, so the functionals' agreement on their size shows little, and it's their changes between members that test them. The runs have a frozen core, and on our test molecules r²SCAN's 2p shifts of Al, Si, P and S were on average 6 to 7% larger than all-electron PySCF's, by up to 0.6 eV, and some metals' were off by as large a share or more. A small shift whose initial- and final-state parts nearly cancel can be off by a larger one. A member with unlike atoms of an element gives the sort that its note names. Unless the quantity names an element, that atom can be of another element from one member to the next, as the one that binds comes first. Outside metals each face has its own zero, its vacuum level, so a change of binding energy between faces includes that of their potentials, and spectra wouldn't show it as it stands. Members can differ in their site and coverage, and their own records have the known errors."], "members": [{"member": "F2", "note": "1s of F, bonded to Si of the surface; counted from free F2's F bonded to F; its sort is unchecked against measurements", "r²SCAN": -5.49, "HSE06": -5.55, "PBEsol": -5.65}, {"member": "NF3", "note": "1s of F, bonded to Si of the surface; counted from free NF3's F bonded to N; its sort is unchecked against measurements", "r²SCAN": -3.78, "HSE06": -3.93, "PBEsol": -3.84}, {"member": "SF4", "note": "2p3/2 of S in F3S, bonded to 3 F, and to C of the surface; counted from free SF4's S bonded to 4 F; its sort is unchecked against measurements", "r²SCAN": -4.06, "HSE06": -4.14, "PBEsol": -3.95}, {"member": "ClF3", "note": "1s of F, bonded to Si of the surface; counted from free ClF3's F bonded to Cl (the mean of 3 such atoms, at 693.16 eV in r²SCAN, which lie from 692.35 to 694.77); its sort is unchecked against measurements", "r²SCAN": -2.17, "HSE06": -2.22, "PBEsol": -2.27}, {"member": "XeF2", "note": "1s of F, bonded to Si of the surface; counted from free XeF2's F bonded to Xe; its sort is unchecked against measurements", "r²SCAN": -0.11, "HSE06": -0.06, "PBEsol": -0.3}], "agreement": {"margin": 0.1, "all methods": {"on_each_member's_sign": {"agree": 4, "disagree": 0, "too_close_to_tell": 1}, "on_each_pair's_order": {"agree": 10, "disagree": 0}}, "HSE06 against r²SCAN": {"on_each_member's_sign": {"agree": 4, "disagree": 0, "too_close_to_tell": 1}, "on_each_pair's_order": {"agree": 10, "disagree": 0}, "mean_difference": -0.058, "mean_absolute_difference_as_percent_of_the_mean_size": 2.5, "mean_absolute_difference_in_changes_between_members_as_percent_of_their_mean_size": 3.4}, "PBEsol against r²SCAN": {"on_each_member's_sign": {"agree": 5, "disagree": 0}, "on_each_pair's_order": {"agree": 10, "disagree": 0}, "mean_difference": -0.08, "mean_absolute_difference_as_percent_of_the_mean_size": 4.0, "mean_absolute_difference_in_changes_between_members_as_percent_of_their_mean_size": 5.5}}}, {"quantity": "shift from the substrate's own line, of a surface atom that the species has changed, in eV", "methods_and_checks": ["Plane-wave PAW DFT in VASP 6.6.1, as the difference of total energies with and without a core hole, corrected on a surface for the hole's periodic images. Each functional takes the same structure, which r²SCAN+rVV10 in our DFT code relaxed, mostly from a learned potential's proposal. Each element's binding energies are tied to one measured line, so the functionals' agreement on their size shows little, and it's their changes between members that test them. The runs have a frozen core, and on our test molecules r²SCAN's 2p shifts of Al, Si, P and S were on average 6 to 7% larger than all-electron PySCF's, by up to 0.6 eV, and some metals' were off by as large a share or more. A small shift whose initial- and final-state parts nearly cancel can be off by a larger one. A member with unlike atoms of an element gives the sort that its note names. Unless the quantity names an element, that atom can be of another element from one member to the next, as the one that binds comes first. Outside metals each face has its own zero, its vacuum level, so a change of binding energy between faces includes that of their potentials, and spectra wouldn't show it as it stands. Members can differ in their site and coverage, and their own records have the known errors."], "members": [{"member": "F2", "note": "2p3/2 of surface Si bonded to O and 2 C, and to F of the species; its sort is unchecked against measurements", "r²SCAN": -0.9, "HSE06": -0.88, "PBEsol": -0.78}, {"member": "NF3", "note": "2p3/2 of surface Si bonded to O and 2 C, and to F of the species; its sort is unchecked against measurements", "r²SCAN": -1.08, "HSE06": -1.08, "PBEsol": -0.96}, {"member": "SF4", "note": "2p3/2 of surface Si bonded to O and 2 C, and to F of the species; its sort is unchecked against measurements", "r²SCAN": -1.03, "HSE06": -1.03, "PBEsol": -0.92}, {"member": "ClF3", "note": "2p3/2 of surface Si bonded to O and 2 C, and to F of the species; its sort is unchecked against measurements", "r²SCAN": -0.98, "HSE06": -0.98, "PBEsol": -0.87}, {"member": "XeF2", "note": "2p3/2 of surface Si bonded to O and 2 C, and to F of the species; its sort is unchecked against measurements", "r²SCAN": -0.94, "HSE06": -0.92, "PBEsol": -0.82}], "agreement": {"margin": 0.1, "all methods": {"on_each_member's_sign": {"agree": 5, "disagree": 0}, "on_each_pair's_order": {"agree": 3, "disagree": 0, "too_close_to_tell": 7}}, "HSE06 against r²SCAN": {"on_each_member's_sign": {"agree": 5, "disagree": 0}, "on_each_pair's_order": {"agree": 3, "disagree": 0, "too_close_to_tell": 7}, "mean_difference": 0.008, "mean_absolute_difference_as_percent_of_the_mean_size": 0.8, "mean_absolute_difference_in_changes_between_members_as_percent_of_their_mean_size": null}, "PBEsol against r²SCAN": {"on_each_member's_sign": {"agree": 5, "disagree": 0}, "on_each_pair's_order": {"agree": 3, "disagree": 0, "too_close_to_tell": 7}, "mean_difference": 0.116, "mean_absolute_difference_as_percent_of_the_mean_size": 11.8, "mean_absolute_difference_in_changes_between_members_as_percent_of_their_mean_size": null}}}]}